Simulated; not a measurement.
{"series": "XPS shifts: pairs of H in oxygen vacancies in amorphous In–Zn oxide (In:Zn = 1:3)", "what_changes": "the site", "about": "These values are gathered from the members' own records, and the series may have further members that aren't given here. A pair of members is compared in the methods that have both. The methods disagree on it if two put it in opposite orders, each by more than any stated margin, and it's otherwise too close to tell if one is within that margin. Signs are counted likewise. A percentage is null where the mean size is within the margin. Agreement between methods doesn't show that they're right.", "quantities": [{"quantity": "the change from the perfect film in the mean initial-state shift of the O within 4 Å of the defect at charge 0, in eV", "methods_and_checks": ["Plane-wave PAW DFT in VASP 6.6.1, with the potentials In_d, Ga_d_GW, Zn, O and H, at 450 eV, in a periodic amorphous cell of about 72 metal atoms, made self-consistent at the one k-point (¼, ¼, ¼). Each run begins with a rough one in PBEsol, which in a charged cell gives a BRMIX warning, as it starts from neutral atoms. Every run is a single point at a structure that r²SCAN relaxed in our DFT code, in a cell that a learned potential had quenched. A defect's structure is a minimum from a search about one site. It needn't be the lowest there, nor its charge the stable one. The cell has one defect for about 100 O, and a uniform background cancels any charge. Its O are matched to the perfect film's by the least movement, which also names any vacant site, and a distance from the defect is from the nearest of that site and its H. r²SCAN and LAK are meta-GGAs, and HSE06 is a screened hybrid. A shift is a core electron's binding energy, as XPS sees it, less its element's mean in the perfect cell. An initial-state shift has no hole, and is that of the depth of r²SCAN's 1s level, for the metals too. A shift with the hole comes from the cost in total energy of taking an electron from one atom's O 1s, In 3d, Ga 2p or Zn 2p shell and out of the cell, while the valence electrons relax, without spin, and the atoms and the other core electrons are held. That cost less the 1s level's depth is set against its mean over eight O, or two atoms of that metal, drawn at random from the perfect cell, and the difference is added to the initial-state shift. A defect's cell is aligned with the perfect one on the levels of the half of the atoms that lie furthest from the defect. The atoms described are any hydroxyl's O, the nearest metal to any H on metal and, where electrons are trapped, the nearby metal or pair of metals whose spheres gain most s electrons in r²SCAN. Beside an H, those must also match the metals that hold the electrons in our DFT code. If that leaves no O or no metal, the most changed one is added, which is that within 4 Å whose 1s level the defect moves most, up or down. In, Ga and Zn count as bonded to O within 2.65, 2.35 and 2.5 Å, and to H within 2.45, 2.2 and 2.25, and H to O within 1.3. An initial-state shift can have the wrong sign beside a defect: in our first 450 or so defects, r²SCAN's hole added 0.4 to 1.0 eV at a hydroxyl, and took 0.3 to 1.0 eV from a metal with trapped electrons, 0.2 ± 0.1 from a hydride's metal and 0.1 ± 0.2 from an O beside a vacancy. Beside a charged defect that was alone, with no free carriers, the shifts would be roughly 0.2 eV higher for each positive charge and lower for each negative one, which can be 100% of them, and that isn't added. The few drawn atoms leave the zero of the shifts with a hole unsure by about 0.04 eV, or 8% of a shift of 0.5 eV. In five defects' cells, a cutoff of 600 eV or four k-points moved r²SCAN's shifts by at most 0.01 eV, or 2% of their mean size. Between gases, such shifts were within about 5% of those of PySCF with all electrons, though each metal had only two or three gases. No larger cell was tried, and no second code has repeated a film. Against hydroxyls' measured O 1s shifts in eight crystalline hydroxides and oxyhydroxides, r²SCAN's were 14% (0.16 eV) off on average, mostly too small, which passes our bar of 25%. LAK's and HSE06's were 12% off. In amorphous InGaZnO₄, ZnGa₂O₄ and ZnAl₂O₄, seven separations of O 1s from a metal's line, less the same in that metal's own oxide, were 92% (0.23 eV) off in r²SCAN, which misses that bar, though the sources themselves scatter by 0.1 to 0.3 eV. The shifts of metal–metal bonds in GaSe and InSe had the right sign and were 33% too small, but are too few for a test. No shift at a vacancy or a hydride was checked."], "members": [{"member": "cell 1, site 129", "r²SCAN": -0.04}, {"member": "cell 2, site 141", "r²SCAN": -0.01}, {"member": "cell 3, site 77", "note": "Its form leaves a lasting rearrangement of the film.", "r²SCAN": 0.03}, {"member": "cell 4, site 100", "r²SCAN": 0.01}, {"member": "cell 5, site 138", "r²SCAN": -0.07}, {"member": "cell 6, site 104", "note": "Its form leaves a lasting rearrangement of the film.", "r²SCAN": -0.01}, {"member": "cell 7, site 131", "r²SCAN": -0.02}]}, {"quantity": "the change from the perfect film in the number of the cell's O with an initial-state shift of over +0.8 eV at charge 0", "methods_and_checks": ["Plane-wave PAW DFT in VASP 6.6.1, with the potentials In_d, Ga_d_GW, Zn, O and H, at 450 eV, in a periodic amorphous cell of about 72 metal atoms, made self-consistent at the one k-point (¼, ¼, ¼). Each run begins with a rough one in PBEsol, which in a charged cell gives a BRMIX warning, as it starts from neutral atoms. Every run is a single point at a structure that r²SCAN relaxed in our DFT code, in a cell that a learned potential had quenched. A defect's structure is a minimum from a search about one site. It needn't be the lowest there, nor its charge the stable one. The cell has one defect for about 100 O, and a uniform background cancels any charge. Its O are matched to the perfect film's by the least movement, which also names any vacant site, and a distance from the defect is from the nearest of that site and its H. r²SCAN and LAK are meta-GGAs, and HSE06 is a screened hybrid. A shift is a core electron's binding energy, as XPS sees it, less its element's mean in the perfect cell. An initial-state shift has no hole, and is that of the depth of r²SCAN's 1s level, for the metals too. A shift with the hole comes from the cost in total energy of taking an electron from one atom's O 1s, In 3d, Ga 2p or Zn 2p shell and out of the cell, while the valence electrons relax, without spin, and the atoms and the other core electrons are held. That cost less the 1s level's depth is set against its mean over eight O, or two atoms of that metal, drawn at random from the perfect cell, and the difference is added to the initial-state shift. A defect's cell is aligned with the perfect one on the levels of the half of the atoms that lie furthest from the defect. The atoms described are any hydroxyl's O, the nearest metal to any H on metal and, where electrons are trapped, the nearby metal or pair of metals whose spheres gain most s electrons in r²SCAN. Beside an H, those must also match the metals that hold the electrons in our DFT code. If that leaves no O or no metal, the most changed one is added, which is that within 4 Å whose 1s level the defect moves most, up or down. In, Ga and Zn count as bonded to O within 2.65, 2.35 and 2.5 Å, and to H within 2.45, 2.2 and 2.25, and H to O within 1.3. An initial-state shift can have the wrong sign beside a defect: in our first 450 or so defects, r²SCAN's hole added 0.4 to 1.0 eV at a hydroxyl, and took 0.3 to 1.0 eV from a metal with trapped electrons, 0.2 ± 0.1 from a hydride's metal and 0.1 ± 0.2 from an O beside a vacancy. Beside a charged defect that was alone, with no free carriers, the shifts would be roughly 0.2 eV higher for each positive charge and lower for each negative one, which can be 100% of them, and that isn't added. The few drawn atoms leave the zero of the shifts with a hole unsure by about 0.04 eV, or 8% of a shift of 0.5 eV. In five defects' cells, a cutoff of 600 eV or four k-points moved r²SCAN's shifts by at most 0.01 eV, or 2% of their mean size. Between gases, such shifts were within about 5% of those of PySCF with all electrons, though each metal had only two or three gases. No larger cell was tried, and no second code has repeated a film. Against hydroxyls' measured O 1s shifts in eight crystalline hydroxides and oxyhydroxides, r²SCAN's were 14% (0.16 eV) off on average, mostly too small, which passes our bar of 25%. LAK's and HSE06's were 12% off. In amorphous InGaZnO₄, ZnGa₂O₄ and ZnAl₂O₄, seven separations of O 1s from a metal's line, less the same in that metal's own oxide, were 92% (0.23 eV) off in r²SCAN, which misses that bar, though the sources themselves scatter by 0.1 to 0.3 eV. The shifts of metal–metal bonds in GaSe and InSe had the right sign and were 33% too small, but are too few for a test. No shift at a vacancy or a hydride was checked."], "members": [{"member": "cell 1, site 129", "r²SCAN": 0.0}, {"member": "cell 2, site 141", "r²SCAN": 0.0}, {"member": "cell 3, site 77", "note": "Its form leaves a lasting rearrangement of the film.", "r²SCAN": 0.0}, {"member": "cell 4, site 100", "r²SCAN": 0.0}, {"member": "cell 5, site 138", "r²SCAN": 0.0}, {"member": "cell 6, site 104", "note": "Its form leaves a lasting rearrangement of the film.", "r²SCAN": 0.0}, {"member": "cell 7, site 131", "r²SCAN": 0.0}]}, {"quantity": "the change from the perfect film in the mean initial-state shift of the O other than a hydroxyl's within 4 Å of the defect at charge +2, in eV", "methods_and_checks": ["Plane-wave PAW DFT in VASP 6.6.1, with the potentials In_d, Ga_d_GW, Zn, O and H, at 450 eV, in a periodic amorphous cell of about 72 metal atoms, made self-consistent at the one k-point (¼, ¼, ¼). Each run begins with a rough one in PBEsol, which in a charged cell gives a BRMIX warning, as it starts from neutral atoms. Every run is a single point at a structure that r²SCAN relaxed in our DFT code, in a cell that a learned potential had quenched. A defect's structure is a minimum from a search about one site. It needn't be the lowest there, nor its charge the stable one. The cell has one defect for about 100 O, and a uniform background cancels any charge. Its O are matched to the perfect film's by the least movement, which also names any vacant site, and a distance from the defect is from the nearest of that site and its H. r²SCAN and LAK are meta-GGAs, and HSE06 is a screened hybrid. A shift is a core electron's binding energy, as XPS sees it, less its element's mean in the perfect cell. An initial-state shift has no hole, and is that of the depth of r²SCAN's 1s level, for the metals too. A shift with the hole comes from the cost in total energy of taking an electron from one atom's O 1s, In 3d, Ga 2p or Zn 2p shell and out of the cell, while the valence electrons relax, without spin, and the atoms and the other core electrons are held. That cost less the 1s level's depth is set against its mean over eight O, or two atoms of that metal, drawn at random from the perfect cell, and the difference is added to the initial-state shift. A defect's cell is aligned with the perfect one on the levels of the half of the atoms that lie furthest from the defect. The atoms described are any hydroxyl's O, the nearest metal to any H on metal and, where electrons are trapped, the nearby metal or pair of metals whose spheres gain most s electrons in r²SCAN. Beside an H, those must also match the metals that hold the electrons in our DFT code. If that leaves no O or no metal, the most changed one is added, which is that within 4 Å whose 1s level the defect moves most, up or down. In, Ga and Zn count as bonded to O within 2.65, 2.35 and 2.5 Å, and to H within 2.45, 2.2 and 2.25, and H to O within 1.3. An initial-state shift can have the wrong sign beside a defect: in our first 450 or so defects, r²SCAN's hole added 0.4 to 1.0 eV at a hydroxyl, and took 0.3 to 1.0 eV from a metal with trapped electrons, 0.2 ± 0.1 from a hydride's metal and 0.1 ± 0.2 from an O beside a vacancy. Beside a charged defect that was alone, with no free carriers, the shifts would be roughly 0.2 eV higher for each positive charge and lower for each negative one, which can be 100% of them, and that isn't added. The few drawn atoms leave the zero of the shifts with a hole unsure by about 0.04 eV, or 8% of a shift of 0.5 eV. In five defects' cells, a cutoff of 600 eV or four k-points moved r²SCAN's shifts by at most 0.01 eV, or 2% of their mean size. Between gases, such shifts were within about 5% of those of PySCF with all electrons, though each metal had only two or three gases. No larger cell was tried, and no second code has repeated a film. Against hydroxyls' measured O 1s shifts in eight crystalline hydroxides and oxyhydroxides, r²SCAN's were 14% (0.16 eV) off on average, mostly too small, which passes our bar of 25%. LAK's and HSE06's were 12% off. In amorphous InGaZnO₄, ZnGa₂O₄ and ZnAl₂O₄, seven separations of O 1s from a metal's line, less the same in that metal's own oxide, were 92% (0.23 eV) off in r²SCAN, which misses that bar, though the sources themselves scatter by 0.1 to 0.3 eV. The shifts of metal–metal bonds in GaSe and InSe had the right sign and were 33% too small, but are too few for a test. No shift at a vacancy or a hydride was checked."], "members": [{"member": "cell 1, site 129", "r²SCAN": 0.09}, {"member": "cell 2, site 141", "r²SCAN": 0.17}, {"member": "cell 3, site 77", "r²SCAN": 0.11}, {"member": "cell 4, site 100", "r²SCAN": 0.21}, {"member": "cell 5, site 138", "r²SCAN": 0.06}, {"member": "cell 6, site 104", "r²SCAN": 0.17}, {"member": "cell 7, site 131", "r²SCAN": 0.15}]}, {"quantity": "the change from the perfect film in the number of the cell's O other than a hydroxyl's with an initial-state shift of over +0.8 eV at charge +2", "methods_and_checks": ["Plane-wave PAW DFT in VASP 6.6.1, with the potentials In_d, Ga_d_GW, Zn, O and H, at 450 eV, in a periodic amorphous cell of about 72 metal atoms, made self-consistent at the one k-point (¼, ¼, ¼). Each run begins with a rough one in PBEsol, which in a charged cell gives a BRMIX warning, as it starts from neutral atoms. Every run is a single point at a structure that r²SCAN relaxed in our DFT code, in a cell that a learned potential had quenched. A defect's structure is a minimum from a search about one site. It needn't be the lowest there, nor its charge the stable one. The cell has one defect for about 100 O, and a uniform background cancels any charge. Its O are matched to the perfect film's by the least movement, which also names any vacant site, and a distance from the defect is from the nearest of that site and its H. r²SCAN and LAK are meta-GGAs, and HSE06 is a screened hybrid. A shift is a core electron's binding energy, as XPS sees it, less its element's mean in the perfect cell. An initial-state shift has no hole, and is that of the depth of r²SCAN's 1s level, for the metals too. A shift with the hole comes from the cost in total energy of taking an electron from one atom's O 1s, In 3d, Ga 2p or Zn 2p shell and out of the cell, while the valence electrons relax, without spin, and the atoms and the other core electrons are held. That cost less the 1s level's depth is set against its mean over eight O, or two atoms of that metal, drawn at random from the perfect cell, and the difference is added to the initial-state shift. A defect's cell is aligned with the perfect one on the levels of the half of the atoms that lie furthest from the defect. The atoms described are any hydroxyl's O, the nearest metal to any H on metal and, where electrons are trapped, the nearby metal or pair of metals whose spheres gain most s electrons in r²SCAN. Beside an H, those must also match the metals that hold the electrons in our DFT code. If that leaves no O or no metal, the most changed one is added, which is that within 4 Å whose 1s level the defect moves most, up or down. In, Ga and Zn count as bonded to O within 2.65, 2.35 and 2.5 Å, and to H within 2.45, 2.2 and 2.25, and H to O within 1.3. An initial-state shift can have the wrong sign beside a defect: in our first 450 or so defects, r²SCAN's hole added 0.4 to 1.0 eV at a hydroxyl, and took 0.3 to 1.0 eV from a metal with trapped electrons, 0.2 ± 0.1 from a hydride's metal and 0.1 ± 0.2 from an O beside a vacancy. Beside a charged defect that was alone, with no free carriers, the shifts would be roughly 0.2 eV higher for each positive charge and lower for each negative one, which can be 100% of them, and that isn't added. The few drawn atoms leave the zero of the shifts with a hole unsure by about 0.04 eV, or 8% of a shift of 0.5 eV. In five defects' cells, a cutoff of 600 eV or four k-points moved r²SCAN's shifts by at most 0.01 eV, or 2% of their mean size. Between gases, such shifts were within about 5% of those of PySCF with all electrons, though each metal had only two or three gases. No larger cell was tried, and no second code has repeated a film. Against hydroxyls' measured O 1s shifts in eight crystalline hydroxides and oxyhydroxides, r²SCAN's were 14% (0.16 eV) off on average, mostly too small, which passes our bar of 25%. LAK's and HSE06's were 12% off. In amorphous InGaZnO₄, ZnGa₂O₄ and ZnAl₂O₄, seven separations of O 1s from a metal's line, less the same in that metal's own oxide, were 92% (0.23 eV) off in r²SCAN, which misses that bar, though the sources themselves scatter by 0.1 to 0.3 eV. The shifts of metal–metal bonds in GaSe and InSe had the right sign and were 33% too small, but are too few for a test. No shift at a vacancy or a hydride was checked."], "members": [{"member": "cell 1, site 129", "r²SCAN": 0.0}, {"member": "cell 2, site 141", "r²SCAN": 0.0}, {"member": "cell 3, site 77", "r²SCAN": 0.0}, {"member": "cell 4, site 100", "r²SCAN": 0.0}, {"member": "cell 5, site 138", "r²SCAN": 0.0}, {"member": "cell 6, site 104", "r²SCAN": 2.0}, {"member": "cell 7, site 131", "r²SCAN": 0.0}]}, {"quantity": "the In 3d shift of the nearest metal to an H on metal at charge 0, with the hole, in eV", "methods_and_checks": ["Plane-wave PAW DFT in VASP 6.6.1, with the potentials In_d, Ga_d_GW, Zn, O and H, at 450 eV, in a periodic amorphous cell of about 72 metal atoms, made self-consistent at the one k-point (¼, ¼, ¼). Each run begins with a rough one in PBEsol, which in a charged cell gives a BRMIX warning, as it starts from neutral atoms. Every run is a single point at a structure that r²SCAN relaxed in our DFT code, in a cell that a learned potential had quenched. A defect's structure is a minimum from a search about one site. It needn't be the lowest there, nor its charge the stable one. The cell has one defect for about 100 O, and a uniform background cancels any charge. Its O are matched to the perfect film's by the least movement, which also names any vacant site, and a distance from the defect is from the nearest of that site and its H. r²SCAN and LAK are meta-GGAs, and HSE06 is a screened hybrid. A shift is a core electron's binding energy, as XPS sees it, less its element's mean in the perfect cell. An initial-state shift has no hole, and is that of the depth of r²SCAN's 1s level, for the metals too. A shift with the hole comes from the cost in total energy of taking an electron from one atom's O 1s, In 3d, Ga 2p or Zn 2p shell and out of the cell, while the valence electrons relax, without spin, and the atoms and the other core electrons are held. That cost less the 1s level's depth is set against its mean over eight O, or two atoms of that metal, drawn at random from the perfect cell, and the difference is added to the initial-state shift. A defect's cell is aligned with the perfect one on the levels of the half of the atoms that lie furthest from the defect. The atoms described are any hydroxyl's O, the nearest metal to any H on metal and, where electrons are trapped, the nearby metal or pair of metals whose spheres gain most s electrons in r²SCAN. Beside an H, those must also match the metals that hold the electrons in our DFT code. If that leaves no O or no metal, the most changed one is added, which is that within 4 Å whose 1s level the defect moves most, up or down. In, Ga and Zn count as bonded to O within 2.65, 2.35 and 2.5 Å, and to H within 2.45, 2.2 and 2.25, and H to O within 1.3. An initial-state shift can have the wrong sign beside a defect: in our first 450 or so defects, r²SCAN's hole added 0.4 to 1.0 eV at a hydroxyl, and took 0.3 to 1.0 eV from a metal with trapped electrons, 0.2 ± 0.1 from a hydride's metal and 0.1 ± 0.2 from an O beside a vacancy. Beside a charged defect that was alone, with no free carriers, the shifts would be roughly 0.2 eV higher for each positive charge and lower for each negative one, which can be 100% of them, and that isn't added. The few drawn atoms leave the zero of the shifts with a hole unsure by about 0.04 eV, or 8% of a shift of 0.5 eV. In five defects' cells, a cutoff of 600 eV or four k-points moved r²SCAN's shifts by at most 0.01 eV, or 2% of their mean size. Between gases, such shifts were within about 5% of those of PySCF with all electrons, though each metal had only two or three gases. No larger cell was tried, and no second code has repeated a film. Against hydroxyls' measured O 1s shifts in eight crystalline hydroxides and oxyhydroxides, r²SCAN's were 14% (0.16 eV) off on average, mostly too small, which passes our bar of 25%. LAK's and HSE06's were 12% off. In amorphous InGaZnO₄, ZnGa₂O₄ and ZnAl₂O₄, seven separations of O 1s from a metal's line, less the same in that metal's own oxide, were 92% (0.23 eV) off in r²SCAN, which misses that bar, though the sources themselves scatter by 0.1 to 0.3 eV. The shifts of metal–metal bonds in GaSe and InSe had the right sign and were 33% too small, but are too few for a test. No shift at a vacancy or a hydride was checked."], "members": [{"member": "cell 1, site 129, In 17 (4 O and 1 H)", "r²SCAN": 0.13, "LAK": 0.12, "HSE06": 0.12}, {"member": "cell 5, site 138, In 1 (3 O and 2 H)", "r²SCAN": 0.01, "LAK": 0.0, "HSE06": 0.01}, {"member": "cell 7, site 131, In 13 (4 O and 1 H)", "r²SCAN": -0.07, "LAK": -0.1, "HSE06": -0.09}], "agreement": {"margin": 0.05, "all methods": {"on_each_member's_sign": {"agree": 2, "disagree": 0, "too_close_to_tell": 1}, "on_each_pair's_order": {"agree": 3, "disagree": 0}}, "LAK against r²SCAN": {"on_each_member's_sign": {"agree": 2, "disagree": 0, "too_close_to_tell": 1}, "on_each_pair's_order": {"agree": 3, "disagree": 0}, "mean_difference": -0.0167, "mean_absolute_difference_as_percent_of_the_mean_size": 23.8, "mean_absolute_difference_in_changes_between_members_as_percent_of_their_mean_size": 10.0}, "HSE06 against r²SCAN": {"on_each_member's_sign": {"agree": 2, "disagree": 0, "too_close_to_tell": 1}, "on_each_pair's_order": {"agree": 3, "disagree": 0}, "mean_difference": -0.01, "mean_absolute_difference_as_percent_of_the_mean_size": 14.3, "mean_absolute_difference_in_changes_between_members_as_percent_of_their_mean_size": 10.0}}}, {"quantity": "the O 1s shift of the most changed O within 4 Å at charge 0, with the hole, in eV", "methods_and_checks": ["Plane-wave PAW DFT in VASP 6.6.1, with the potentials In_d, Ga_d_GW, Zn, O and H, at 450 eV, in a periodic amorphous cell of about 72 metal atoms, made self-consistent at the one k-point (¼, ¼, ¼). Each run begins with a rough one in PBEsol, which in a charged cell gives a BRMIX warning, as it starts from neutral atoms. Every run is a single point at a structure that r²SCAN relaxed in our DFT code, in a cell that a learned potential had quenched. A defect's structure is a minimum from a search about one site. It needn't be the lowest there, nor its charge the stable one. The cell has one defect for about 100 O, and a uniform background cancels any charge. Its O are matched to the perfect film's by the least movement, which also names any vacant site, and a distance from the defect is from the nearest of that site and its H. r²SCAN and LAK are meta-GGAs, and HSE06 is a screened hybrid. A shift is a core electron's binding energy, as XPS sees it, less its element's mean in the perfect cell. An initial-state shift has no hole, and is that of the depth of r²SCAN's 1s level, for the metals too. A shift with the hole comes from the cost in total energy of taking an electron from one atom's O 1s, In 3d, Ga 2p or Zn 2p shell and out of the cell, while the valence electrons relax, without spin, and the atoms and the other core electrons are held. That cost less the 1s level's depth is set against its mean over eight O, or two atoms of that metal, drawn at random from the perfect cell, and the difference is added to the initial-state shift. A defect's cell is aligned with the perfect one on the levels of the half of the atoms that lie furthest from the defect. The atoms described are any hydroxyl's O, the nearest metal to any H on metal and, where electrons are trapped, the nearby metal or pair of metals whose spheres gain most s electrons in r²SCAN. Beside an H, those must also match the metals that hold the electrons in our DFT code. If that leaves no O or no metal, the most changed one is added, which is that within 4 Å whose 1s level the defect moves most, up or down. In, Ga and Zn count as bonded to O within 2.65, 2.35 and 2.5 Å, and to H within 2.45, 2.2 and 2.25, and H to O within 1.3. An initial-state shift can have the wrong sign beside a defect: in our first 450 or so defects, r²SCAN's hole added 0.4 to 1.0 eV at a hydroxyl, and took 0.3 to 1.0 eV from a metal with trapped electrons, 0.2 ± 0.1 from a hydride's metal and 0.1 ± 0.2 from an O beside a vacancy. Beside a charged defect that was alone, with no free carriers, the shifts would be roughly 0.2 eV higher for each positive charge and lower for each negative one, which can be 100% of them, and that isn't added. The few drawn atoms leave the zero of the shifts with a hole unsure by about 0.04 eV, or 8% of a shift of 0.5 eV. In five defects' cells, a cutoff of 600 eV or four k-points moved r²SCAN's shifts by at most 0.01 eV, or 2% of their mean size. Between gases, such shifts were within about 5% of those of PySCF with all electrons, though each metal had only two or three gases. No larger cell was tried, and no second code has repeated a film. Against hydroxyls' measured O 1s shifts in eight crystalline hydroxides and oxyhydroxides, r²SCAN's were 14% (0.16 eV) off on average, mostly too small, which passes our bar of 25%. LAK's and HSE06's were 12% off. In amorphous InGaZnO₄, ZnGa₂O₄ and ZnAl₂O₄, seven separations of O 1s from a metal's line, less the same in that metal's own oxide, were 92% (0.23 eV) off in r²SCAN, which misses that bar, though the sources themselves scatter by 0.1 to 0.3 eV. The shifts of metal–metal bonds in GaSe and InSe had the right sign and were 33% too small, but are too few for a test. No shift at a vacancy or a hydride was checked."], "members": [{"member": "cell 1, site 129, O 120 (In2Zn2)", "r²SCAN": 0.03, "LAK": 0.03, "HSE06": 0.04}, {"member": "cell 2, site 141, O 136 (InZn2)", "r²SCAN": -0.34, "LAK": -0.32, "HSE06": -0.36}, {"member": "cell 3, site 77, O 113 (Zn4)", "note": "Its form leaves a lasting rearrangement of the film.", "r²SCAN": 0.07, "LAK": 0.07, "HSE06": 0.07}, {"member": "cell 4, site 100, O 96 (InZn3)", "r²SCAN": -0.41, "LAK": -0.43, "HSE06": -0.42}, {"member": "cell 5, site 138, O 73 (InZn2)", "r²SCAN": -0.99, "LAK": -1.0, "HSE06": -1.02}, {"member": "cell 6, site 104, O 100 (Zn4)", "note": "Its form leaves a lasting rearrangement of the film.", "r²SCAN": -0.3, "LAK": -0.35, "HSE06": -0.35}, {"member": "cell 7, site 131, O 106 (Zn4)", "r²SCAN": -0.41, "LAK": -0.44, "HSE06": -0.49}], "agreement": {"margin": 0.05, "all methods": {"on_each_member's_sign": {"agree": 6, "disagree": 0, "too_close_to_tell": 1}, "on_each_pair's_order": {"agree": 18, "disagree": 0, "too_close_to_tell": 3}}, "LAK against r²SCAN": {"on_each_member's_sign": {"agree": 6, "disagree": 0, "too_close_to_tell": 1}, "on_each_pair's_order": {"agree": 18, "disagree": 0, "too_close_to_tell": 3}, "mean_difference": -0.0129, "mean_absolute_difference_as_percent_of_the_mean_size": 5.1, "mean_absolute_difference_in_changes_between_members_as_percent_of_their_mean_size": 7.0}, "HSE06 against r²SCAN": {"on_each_member's_sign": {"agree": 6, "disagree": 0, "too_close_to_tell": 1}, "on_each_pair's_order": {"agree": 18, "disagree": 0, "too_close_to_tell": 3}, "mean_difference": -0.0257, "mean_absolute_difference_as_percent_of_the_mean_size": 7.8, "mean_absolute_difference_in_changes_between_members_as_percent_of_their_mean_size": 9.4}}}, {"quantity": "the O 1s shift of a hydroxyl's O at charge +2, with the hole, in eV", "methods_and_checks": ["Plane-wave PAW DFT in VASP 6.6.1, with the potentials In_d, Ga_d_GW, Zn, O and H, at 450 eV, in a periodic amorphous cell of about 72 metal atoms, made self-consistent at the one k-point (¼, ¼, ¼). Each run begins with a rough one in PBEsol, which in a charged cell gives a BRMIX warning, as it starts from neutral atoms. Every run is a single point at a structure that r²SCAN relaxed in our DFT code, in a cell that a learned potential had quenched. A defect's structure is a minimum from a search about one site. It needn't be the lowest there, nor its charge the stable one. The cell has one defect for about 100 O, and a uniform background cancels any charge. Its O are matched to the perfect film's by the least movement, which also names any vacant site, and a distance from the defect is from the nearest of that site and its H. r²SCAN and LAK are meta-GGAs, and HSE06 is a screened hybrid. A shift is a core electron's binding energy, as XPS sees it, less its element's mean in the perfect cell. An initial-state shift has no hole, and is that of the depth of r²SCAN's 1s level, for the metals too. A shift with the hole comes from the cost in total energy of taking an electron from one atom's O 1s, In 3d, Ga 2p or Zn 2p shell and out of the cell, while the valence electrons relax, without spin, and the atoms and the other core electrons are held. That cost less the 1s level's depth is set against its mean over eight O, or two atoms of that metal, drawn at random from the perfect cell, and the difference is added to the initial-state shift. A defect's cell is aligned with the perfect one on the levels of the half of the atoms that lie furthest from the defect. The atoms described are any hydroxyl's O, the nearest metal to any H on metal and, where electrons are trapped, the nearby metal or pair of metals whose spheres gain most s electrons in r²SCAN. Beside an H, those must also match the metals that hold the electrons in our DFT code. If that leaves no O or no metal, the most changed one is added, which is that within 4 Å whose 1s level the defect moves most, up or down. In, Ga and Zn count as bonded to O within 2.65, 2.35 and 2.5 Å, and to H within 2.45, 2.2 and 2.25, and H to O within 1.3. An initial-state shift can have the wrong sign beside a defect: in our first 450 or so defects, r²SCAN's hole added 0.4 to 1.0 eV at a hydroxyl, and took 0.3 to 1.0 eV from a metal with trapped electrons, 0.2 ± 0.1 from a hydride's metal and 0.1 ± 0.2 from an O beside a vacancy. Beside a charged defect that was alone, with no free carriers, the shifts would be roughly 0.2 eV higher for each positive charge and lower for each negative one, which can be 100% of them, and that isn't added. The few drawn atoms leave the zero of the shifts with a hole unsure by about 0.04 eV, or 8% of a shift of 0.5 eV. In five defects' cells, a cutoff of 600 eV or four k-points moved r²SCAN's shifts by at most 0.01 eV, or 2% of their mean size. Between gases, such shifts were within about 5% of those of PySCF with all electrons, though each metal had only two or three gases. No larger cell was tried, and no second code has repeated a film. Against hydroxyls' measured O 1s shifts in eight crystalline hydroxides and oxyhydroxides, r²SCAN's were 14% (0.16 eV) off on average, mostly too small, which passes our bar of 25%. LAK's and HSE06's were 12% off. In amorphous InGaZnO₄, ZnGa₂O₄ and ZnAl₂O₄, seven separations of O 1s from a metal's line, less the same in that metal's own oxide, were 92% (0.23 eV) off in r²SCAN, which misses that bar, though the sources themselves scatter by 0.1 to 0.3 eV. The shifts of metal–metal bonds in GaSe and InSe had the right sign and were 33% too small, but are too few for a test. No shift at a vacancy or a hydride was checked."], "members": [{"member": "cell 1, site 129, O 74 (InZn2)", "r²SCAN": 1.56, "LAK": 1.73, "HSE06": 1.58}, {"member": "cell 2, site 141, O 137 (InZn2)", "r²SCAN": 1.31, "LAK": 1.45, "HSE06": 1.34}, {"member": "cell 3, site 77, O 150 (InZn3)", "r²SCAN": 1.46, "LAK": 1.63, "HSE06": 1.51}, {"member": "cell 4, site 100, O 96 (InZn2)", "r²SCAN": 1.57, "LAK": 1.72, "HSE06": 1.6}, {"member": "cell 5, site 138, O 148 (Zn3)", "r²SCAN": 2.14, "LAK": 2.25, "HSE06": 2.19}, {"member": "cell 6, site 104, O 119 (Zn3)", "r²SCAN": 1.99, "LAK": 2.13, "HSE06": 2.03}, {"member": "cell 7, site 131, O 86 (In2Zn)", "r²SCAN": 2.0, "LAK": 2.2, "HSE06": 2.04}], "agreement": {"margin": 0.05, "all methods": {"on_each_member's_sign": {"agree": 7, "disagree": 0}, "on_each_pair's_order": {"agree": 18, "disagree": 0, "too_close_to_tell": 3}}, "LAK against r²SCAN": {"on_each_member's_sign": {"agree": 7, "disagree": 0}, "on_each_pair's_order": {"agree": 18, "disagree": 0, "too_close_to_tell": 3}, "mean_difference": 0.154, "mean_absolute_difference_as_percent_of_the_mean_size": 9.0, "mean_absolute_difference_in_changes_between_members_as_percent_of_their_mean_size": 9.0}, "HSE06 against r²SCAN": {"on_each_member's_sign": {"agree": 7, "disagree": 0}, "on_each_pair's_order": {"agree": 19, "disagree": 0, "too_close_to_tell": 2}, "mean_difference": 0.0371, "mean_absolute_difference_as_percent_of_the_mean_size": 2.2, "mean_absolute_difference_in_changes_between_members_as_percent_of_their_mean_size": 3.5}}}, {"quantity": "the Zn 2p shift of the nearest metal to an H on metal at charge 0, with the hole, in eV", "methods_and_checks": ["Plane-wave PAW DFT in VASP 6.6.1, with the potentials In_d, Ga_d_GW, Zn, O and H, at 450 eV, in a periodic amorphous cell of about 72 metal atoms, made self-consistent at the one k-point (¼, ¼, ¼). Each run begins with a rough one in PBEsol, which in a charged cell gives a BRMIX warning, as it starts from neutral atoms. Every run is a single point at a structure that r²SCAN relaxed in our DFT code, in a cell that a learned potential had quenched. A defect's structure is a minimum from a search about one site. It needn't be the lowest there, nor its charge the stable one. The cell has one defect for about 100 O, and a uniform background cancels any charge. Its O are matched to the perfect film's by the least movement, which also names any vacant site, and a distance from the defect is from the nearest of that site and its H. r²SCAN and LAK are meta-GGAs, and HSE06 is a screened hybrid. A shift is a core electron's binding energy, as XPS sees it, less its element's mean in the perfect cell. An initial-state shift has no hole, and is that of the depth of r²SCAN's 1s level, for the metals too. A shift with the hole comes from the cost in total energy of taking an electron from one atom's O 1s, In 3d, Ga 2p or Zn 2p shell and out of the cell, while the valence electrons relax, without spin, and the atoms and the other core electrons are held. That cost less the 1s level's depth is set against its mean over eight O, or two atoms of that metal, drawn at random from the perfect cell, and the difference is added to the initial-state shift. A defect's cell is aligned with the perfect one on the levels of the half of the atoms that lie furthest from the defect. The atoms described are any hydroxyl's O, the nearest metal to any H on metal and, where electrons are trapped, the nearby metal or pair of metals whose spheres gain most s electrons in r²SCAN. Beside an H, those must also match the metals that hold the electrons in our DFT code. If that leaves no O or no metal, the most changed one is added, which is that within 4 Å whose 1s level the defect moves most, up or down. In, Ga and Zn count as bonded to O within 2.65, 2.35 and 2.5 Å, and to H within 2.45, 2.2 and 2.25, and H to O within 1.3. An initial-state shift can have the wrong sign beside a defect: in our first 450 or so defects, r²SCAN's hole added 0.4 to 1.0 eV at a hydroxyl, and took 0.3 to 1.0 eV from a metal with trapped electrons, 0.2 ± 0.1 from a hydride's metal and 0.1 ± 0.2 from an O beside a vacancy. Beside a charged defect that was alone, with no free carriers, the shifts would be roughly 0.2 eV higher for each positive charge and lower for each negative one, which can be 100% of them, and that isn't added. The few drawn atoms leave the zero of the shifts with a hole unsure by about 0.04 eV, or 8% of a shift of 0.5 eV. In five defects' cells, a cutoff of 600 eV or four k-points moved r²SCAN's shifts by at most 0.01 eV, or 2% of their mean size. Between gases, such shifts were within about 5% of those of PySCF with all electrons, though each metal had only two or three gases. No larger cell was tried, and no second code has repeated a film. Against hydroxyls' measured O 1s shifts in eight crystalline hydroxides and oxyhydroxides, r²SCAN's were 14% (0.16 eV) off on average, mostly too small, which passes our bar of 25%. LAK's and HSE06's were 12% off. In amorphous InGaZnO₄, ZnGa₂O₄ and ZnAl₂O₄, seven separations of O 1s from a metal's line, less the same in that metal's own oxide, were 92% (0.23 eV) off in r²SCAN, which misses that bar, though the sources themselves scatter by 0.1 to 0.3 eV. The shifts of metal–metal bonds in GaSe and InSe had the right sign and were 33% too small, but are too few for a test. No shift at a vacancy or a hydride was checked."], "members": [{"member": "cell 1, site 129, Zn 24 (3 O and 1 H)", "r²SCAN": 0.12, "LAK": 0.08, "HSE06": 0.12}, {"member": "cell 2, site 141, Zn 18 (3 O and 1 H)", "r²SCAN": -0.01, "LAK": -0.03, "HSE06": -0.04}, {"member": "cell 2, site 141, Zn 56 (3 O and 1 H)", "r²SCAN": 0.23, "LAK": 0.21, "HSE06": 0.19}, {"member": "cell 3, site 77, Zn 39 (3 O and 1 H)", "note": "Its form leaves a lasting rearrangement of the film.", "r²SCAN": 0.16, "LAK": 0.12, "HSE06": 0.17}, {"member": "cell 3, site 77, Zn 52 (3 O and 1 H)", "note": "Its form leaves a lasting rearrangement of the film.", "r²SCAN": 0.18, "LAK": 0.11, "HSE06": 0.14}, {"member": "cell 4, site 100, Zn 18 (4 O and 1 H)", "r²SCAN": 0.33, "LAK": 0.34, "HSE06": 0.33}, {"member": "cell 4, site 100, Zn 49 (3 O and 1 H)", "r²SCAN": 0.35, "LAK": 0.35, "HSE06": 0.34}, {"member": "cell 5, site 138, Zn 55 (3 O and 1 H)", "r²SCAN": 0.18, "LAK": 0.18, "HSE06": 0.21}, {"member": "cell 6, site 104, Zn 44 (2 O and 2 H)", "note": "Its form leaves a lasting rearrangement of the film.", "r²SCAN": 0.16, "LAK": 0.11, "HSE06": 0.16}, {"member": "cell 6, site 104, Zn 62 (3 O and 1 H)", "note": "Its form leaves a lasting rearrangement of the film.", "r²SCAN": 0.46, "LAK": 0.47, "HSE06": 0.49}, {"member": "cell 7, site 131, Zn 65 (3 O and 1 H)", "r²SCAN": -0.27, "LAK": -0.37, "HSE06": -0.33}], "agreement": {"margin": 0.05, "all methods": {"on_each_member's_sign": {"agree": 10, "disagree": 0, "too_close_to_tell": 1}, "on_each_pair's_order": {"agree": 41, "disagree": 0, "too_close_to_tell": 14}}, "LAK against r²SCAN": {"on_each_member's_sign": {"agree": 10, "disagree": 0, "too_close_to_tell": 1}, "on_each_pair's_order": {"agree": 43, "disagree": 0, "too_close_to_tell": 12}, "mean_difference": -0.0291, "mean_absolute_difference_as_percent_of_the_mean_size": 14.7, "mean_absolute_difference_in_changes_between_members_as_percent_of_their_mean_size": 19.0}, "HSE06 against r²SCAN": {"on_each_member's_sign": {"agree": 10, "disagree": 0, "too_close_to_tell": 1}, "on_each_pair's_order": {"agree": 41, "disagree": 0, "too_close_to_tell": 14}, "mean_difference": -0.01, "mean_absolute_difference_as_percent_of_the_mean_size": 10.2, "mean_absolute_difference_in_changes_between_members_as_percent_of_their_mean_size": 16.2}}}, {"quantity": "the Zn 2p shift of the nearest metal to an H on metal at charge +2, with the hole, in eV", "methods_and_checks": ["Plane-wave PAW DFT in VASP 6.6.1, with the potentials In_d, Ga_d_GW, Zn, O and H, at 450 eV, in a periodic amorphous cell of about 72 metal atoms, made self-consistent at the one k-point (¼, ¼, ¼). Each run begins with a rough one in PBEsol, which in a charged cell gives a BRMIX warning, as it starts from neutral atoms. Every run is a single point at a structure that r²SCAN relaxed in our DFT code, in a cell that a learned potential had quenched. A defect's structure is a minimum from a search about one site. It needn't be the lowest there, nor its charge the stable one. The cell has one defect for about 100 O, and a uniform background cancels any charge. Its O are matched to the perfect film's by the least movement, which also names any vacant site, and a distance from the defect is from the nearest of that site and its H. r²SCAN and LAK are meta-GGAs, and HSE06 is a screened hybrid. A shift is a core electron's binding energy, as XPS sees it, less its element's mean in the perfect cell. An initial-state shift has no hole, and is that of the depth of r²SCAN's 1s level, for the metals too. A shift with the hole comes from the cost in total energy of taking an electron from one atom's O 1s, In 3d, Ga 2p or Zn 2p shell and out of the cell, while the valence electrons relax, without spin, and the atoms and the other core electrons are held. That cost less the 1s level's depth is set against its mean over eight O, or two atoms of that metal, drawn at random from the perfect cell, and the difference is added to the initial-state shift. A defect's cell is aligned with the perfect one on the levels of the half of the atoms that lie furthest from the defect. The atoms described are any hydroxyl's O, the nearest metal to any H on metal and, where electrons are trapped, the nearby metal or pair of metals whose spheres gain most s electrons in r²SCAN. Beside an H, those must also match the metals that hold the electrons in our DFT code. If that leaves no O or no metal, the most changed one is added, which is that within 4 Å whose 1s level the defect moves most, up or down. In, Ga and Zn count as bonded to O within 2.65, 2.35 and 2.5 Å, and to H within 2.45, 2.2 and 2.25, and H to O within 1.3. An initial-state shift can have the wrong sign beside a defect: in our first 450 or so defects, r²SCAN's hole added 0.4 to 1.0 eV at a hydroxyl, and took 0.3 to 1.0 eV from a metal with trapped electrons, 0.2 ± 0.1 from a hydride's metal and 0.1 ± 0.2 from an O beside a vacancy. Beside a charged defect that was alone, with no free carriers, the shifts would be roughly 0.2 eV higher for each positive charge and lower for each negative one, which can be 100% of them, and that isn't added. The few drawn atoms leave the zero of the shifts with a hole unsure by about 0.04 eV, or 8% of a shift of 0.5 eV. In five defects' cells, a cutoff of 600 eV or four k-points moved r²SCAN's shifts by at most 0.01 eV, or 2% of their mean size. Between gases, such shifts were within about 5% of those of PySCF with all electrons, though each metal had only two or three gases. No larger cell was tried, and no second code has repeated a film. Against hydroxyls' measured O 1s shifts in eight crystalline hydroxides and oxyhydroxides, r²SCAN's were 14% (0.16 eV) off on average, mostly too small, which passes our bar of 25%. LAK's and HSE06's were 12% off. In amorphous InGaZnO₄, ZnGa₂O₄ and ZnAl₂O₄, seven separations of O 1s from a metal's line, less the same in that metal's own oxide, were 92% (0.23 eV) off in r²SCAN, which misses that bar, though the sources themselves scatter by 0.1 to 0.3 eV. The shifts of metal–metal bonds in GaSe and InSe had the right sign and were 33% too small, but are too few for a test. No shift at a vacancy or a hydride was checked."], "members": [{"member": "cell 1, site 129, Zn 24 (3 O and 1 H)", "r²SCAN": 0.25, "LAK": 0.23, "HSE06": 0.25}, {"member": "cell 2, site 141, Zn 56 (3 O and 1 H)", "r²SCAN": 0.91, "LAK": 0.91, "HSE06": 0.93}, {"member": "cell 3, site 77, Zn 52 (3 O and 1 H)", "r²SCAN": 0.34, "LAK": 0.27, "HSE06": 0.32}, {"member": "cell 4, site 100, Zn 49 (3 O and 1 H)", "r²SCAN": 0.46, "LAK": 0.47, "HSE06": 0.46}, {"member": "cell 6, site 104, Zn 62 (3 O and 1 H)", "r²SCAN": 0.69, "LAK": 0.71, "HSE06": 0.75}], "agreement": {"margin": 0.05, "all methods": {"on_each_member's_sign": {"agree": 5, "disagree": 0}, "on_each_pair's_order": {"agree": 9, "disagree": 0, "too_close_to_tell": 1}}, "LAK against r²SCAN": {"on_each_member's_sign": {"agree": 5, "disagree": 0}, "on_each_pair's_order": {"agree": 9, "disagree": 0, "too_close_to_tell": 1}, "mean_difference": -0.012, "mean_absolute_difference_as_percent_of_the_mean_size": 4.5, "mean_absolute_difference_in_changes_between_members_as_percent_of_their_mean_size": 12.6}, "HSE06 against r²SCAN": {"on_each_member's_sign": {"agree": 5, "disagree": 0}, "on_each_pair's_order": {"agree": 10, "disagree": 0}, "mean_difference": 0.012, "mean_absolute_difference_as_percent_of_the_mean_size": 3.8, "mean_absolute_difference_in_changes_between_members_as_percent_of_their_mean_size": 10.8}}}, {"quantity": "the In 3d shift of the nearest metal to an H on metal at charge +2, with the hole, in eV", "methods_and_checks": ["Plane-wave PAW DFT in VASP 6.6.1, with the potentials In_d, Ga_d_GW, Zn, O and H, at 450 eV, in a periodic amorphous cell of about 72 metal atoms, made self-consistent at the one k-point (¼, ¼, ¼). Each run begins with a rough one in PBEsol, which in a charged cell gives a BRMIX warning, as it starts from neutral atoms. Every run is a single point at a structure that r²SCAN relaxed in our DFT code, in a cell that a learned potential had quenched. A defect's structure is a minimum from a search about one site. It needn't be the lowest there, nor its charge the stable one. The cell has one defect for about 100 O, and a uniform background cancels any charge. Its O are matched to the perfect film's by the least movement, which also names any vacant site, and a distance from the defect is from the nearest of that site and its H. r²SCAN and LAK are meta-GGAs, and HSE06 is a screened hybrid. A shift is a core electron's binding energy, as XPS sees it, less its element's mean in the perfect cell. An initial-state shift has no hole, and is that of the depth of r²SCAN's 1s level, for the metals too. A shift with the hole comes from the cost in total energy of taking an electron from one atom's O 1s, In 3d, Ga 2p or Zn 2p shell and out of the cell, while the valence electrons relax, without spin, and the atoms and the other core electrons are held. That cost less the 1s level's depth is set against its mean over eight O, or two atoms of that metal, drawn at random from the perfect cell, and the difference is added to the initial-state shift. A defect's cell is aligned with the perfect one on the levels of the half of the atoms that lie furthest from the defect. The atoms described are any hydroxyl's O, the nearest metal to any H on metal and, where electrons are trapped, the nearby metal or pair of metals whose spheres gain most s electrons in r²SCAN. Beside an H, those must also match the metals that hold the electrons in our DFT code. If that leaves no O or no metal, the most changed one is added, which is that within 4 Å whose 1s level the defect moves most, up or down. In, Ga and Zn count as bonded to O within 2.65, 2.35 and 2.5 Å, and to H within 2.45, 2.2 and 2.25, and H to O within 1.3. An initial-state shift can have the wrong sign beside a defect: in our first 450 or so defects, r²SCAN's hole added 0.4 to 1.0 eV at a hydroxyl, and took 0.3 to 1.0 eV from a metal with trapped electrons, 0.2 ± 0.1 from a hydride's metal and 0.1 ± 0.2 from an O beside a vacancy. Beside a charged defect that was alone, with no free carriers, the shifts would be roughly 0.2 eV higher for each positive charge and lower for each negative one, which can be 100% of them, and that isn't added. The few drawn atoms leave the zero of the shifts with a hole unsure by about 0.04 eV, or 8% of a shift of 0.5 eV. In five defects' cells, a cutoff of 600 eV or four k-points moved r²SCAN's shifts by at most 0.01 eV, or 2% of their mean size. Between gases, such shifts were within about 5% of those of PySCF with all electrons, though each metal had only two or three gases. No larger cell was tried, and no second code has repeated a film. Against hydroxyls' measured O 1s shifts in eight crystalline hydroxides and oxyhydroxides, r²SCAN's were 14% (0.16 eV) off on average, mostly too small, which passes our bar of 25%. LAK's and HSE06's were 12% off. In amorphous InGaZnO₄, ZnGa₂O₄ and ZnAl₂O₄, seven separations of O 1s from a metal's line, less the same in that metal's own oxide, were 92% (0.23 eV) off in r²SCAN, which misses that bar, though the sources themselves scatter by 0.1 to 0.3 eV. The shifts of metal–metal bonds in GaSe and InSe had the right sign and were 33% too small, but are too few for a test. No shift at a vacancy or a hydride was checked."], "members": [{"member": "cell 5, site 138, In 1 (4 O and 1 H)", "r²SCAN": -0.01, "LAK": -0.01, "HSE06": -0.03}, {"member": "cell 7, site 131, In 13 (4 O and 1 H)", "r²SCAN": 0.33, "LAK": 0.32, "HSE06": 0.34}], "agreement": {"margin": 0.05, "all methods": {"on_each_member's_sign": {"agree": 1, "disagree": 0, "too_close_to_tell": 1}, "on_each_pair's_order": {"agree": 1, "disagree": 0}}, "LAK against r²SCAN": {"on_each_member's_sign": {"agree": 1, "disagree": 0, "too_close_to_tell": 1}, "on_each_pair's_order": {"agree": 1, "disagree": 0}, "mean_difference": -0.005, "mean_absolute_difference_as_percent_of_the_mean_size": 2.9, "mean_absolute_difference_in_changes_between_members_as_percent_of_their_mean_size": 2.9}, "HSE06 against r²SCAN": {"on_each_member's_sign": {"agree": 1, "disagree": 0, "too_close_to_tell": 1}, "on_each_pair's_order": {"agree": 1, "disagree": 0}, "mean_difference": -0.005, "mean_absolute_difference_as_percent_of_the_mean_size": 8.8, "mean_absolute_difference_in_changes_between_members_as_percent_of_their_mean_size": 8.8}}}]}